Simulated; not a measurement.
{"formula": "SiO2", "space_group": "P2_1/c", "property": "large polarons", "method": {"name": "r²SCAN, by Fröhlich's model and Feynman's solution of it, from the band masses, the Born charges and the vibrations at Γ", "program": "dft", "known_error": "In our tests on six simple semiconductors and halides, the electrons' coupling lay within 20% of the value that follows from measurements in five (listed by Devreese, arXiv:cond-mat/0004497) and was half of it in CuCl (whose measured phonon we took from memory), and holes, edges of d or f bands and compounds of Pb, Bi or Po weren't tested."}, "notes": ["Masses are in electron masses, at the polar phonons' energy from each band edge, and α is the Fröhlich coupling. The model leaves out short-range forces, which can trap a carrier whatever its α.", "The remaining notes are on the crystal's structure and ground state.", "The gap in r²SCAN is typically 20 to 30% too narrow, by our tests."], "caution": "The crystal's structure or ground state is in some doubt; see the notes after the results.", "values": {"electron_frohlich_coupling": 1.72, "electron_polaron_binding_meV": 184, "electron_polaron_mass_m_e": 0.76, "hole_frohlich_coupling": 4.43, "hole_polaron_binding_meV": 494, "hole_polaron_mass_m_e": 14, "mean_longitudinal_polar_phonon_meV": 104}, "structure": {"cell": {"a": 8.524, "b": 4.939, "c": 9.796, "beta": 124.09}, "sites": [["Si", "4e", 0.1241, 0.107, 0.2876], ["Si", "4e", 0.374, 0.2414, 0.6628], ["O", "4e", 0.057, 0.7041, 0.768], ["O", "4e", 0.1988, 0.1602, 0.1708], ["O", "4e", 0.2959, 0.164, 0.4754], ["O", "4e", 0.4723, 0.5197, 0.2796]], "relaxed_in": "r²SCAN", "starting_structure": "a calculated one from the Materials Project"}, "ground_state": {"method": "r²SCAN", "program": "dft", "energy_above_hull_meV_per_atom": 8, "magnetic_order": "none"}, "notes_on_the_results": {"notes": ["ε∞ is 2.21 and ε₀ is 3.96, and 1/ε∞ − 1/ε₀, as a mean over directions, is 0.200. The longitudinal polar modes that screen most lie between 65 and 155 meV.", "Electrons, at Γ: the conductivity mass is 0.55, and α uses ⟨√m⟩² = 0.54. Summed over the polar modes, α is 1.72, and with a mean phonon of 104 meV the length √(ħ/2mω) is 8.2 Å. The polaron is bound by 184 meV, and its mass is 0.76.", "Holes, at Γ: the conductivity mass is 4.6, and α uses ⟨√m⟩² = 3.6. Summed over the polar modes, α is 4.43, and with a mean phonon of 104 meV the length √(ħ/2mω) is 3.2 Å. The polaron is bound by 494 meV, and its mass is 14. So heavy a carrier, with so short a length, may really be a small polaron, which this model doesn't describe. Many carriers would lie further from the edge than the band was followed, so the conductivity mass and the polaron's mass are rough.", "Each band within 0.12 eV of an edge is calculated out to 0.4 Å⁻¹ from it, and interpolated smoothly between the calculated directions. The conductivity mass is from the carriers' mean squared speed in those bands, by Boltzmann's weights. Their kT is set to two fifths of the phonons' energy, so that a parabolic band's current would be carried at that energy.", "For the coupling and the range of masses, a band is taken as a parabola in each direction, which understates α and the polaron's mass where it flattens further out. Where it doesn't reach the phonons' energy, the parabola is fitted where it comes nearest to that, and is rough. In the coupling, a split-off band counts by its Boltzmann factor at 300 K, or is left out if it's over 0.04 eV away and flat in some direction. A polaron's mass is the conductivity mass times the factor that Feynman's whole solution gives for the ellipsoid that best fits its band.", "The remaining notes are on the crystal's structure and ground state.", "The crystal lies 8 meV per atom above another structure of this formula, a measured one (COD 9005017) in space group P3_221."]}, "run_times": {"this_property": ["r²SCAN DFPT Γ-point phonons, permittivity and Born charges with their ground state (24 atoms, 32 k-points, further k-points of its own for the field's response): 43 s on 16 vCPUs (AMD EPYC).", "r²SCAN single point with band energies (24 atoms, 32 k-points, bands at 105 k-points): 15 s on 16 vCPUs (AMD EPYC).", "r²SCAN single point with band energies (24 atoms, 32 k-points, bands at 6 k-points): 12 s on 4 vCPUs (AMD EPYC).", "Together these used 16 vCPU-minutes."]}}